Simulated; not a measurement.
{"reaction": "Ga(NEt2) → GaH + EtN=CHMe", "what": "β-Hydride elimination from NEt2 in (diethylamido)gallium, in the gas", "ligands": {"NEt2": "diethylamido"}, "about": "Each species is calculated as one uncharged molecule in vacuum, in its lowest form found, whatever its form in a real solid, liquid or vapour. Molecules are chosen to fill series, and some have never been made.", "series": ["β-Hydride elimination from NEt2 in M(NEt2), in the gas", "β-Hydride elimination from X in GaX, in the gas"], "method": {"program": "The DFT code, in Gaussian basis sets, with all electrons and scalar relativity (X2C).", "structures": "Shapes, conformers and spins were searched with the learned potential OrbMol-v2. The lowest few of each spin were then relaxed in PBE0-D3(BJ), which also gave the harmonic vibrations. That used x2c-TZVPPall on C and H, and the energies' basis on other atoms.", "energies": "Single points on those structures, each with a search for lower electronic states, in x2c-TZVPPall (quadruple zeta from K on) with added diffuse functions, and with no counterpoise correction. Open shells are unrestricted, and so is a singlet where that lowers it. Each species has the spin that is lowest in ωB97M-V, which is the main method. ωB97M(2) is a double hybrid.", "CCSD(T)": "On restricted Hartree–Fock orbitals, in x2c-TZVPPall, plus MP2's change on going to x2c-QZVPPall with added diffuse functions. Hf to Hg instead have cc-pwCVTZ-PP and cc-pwCVQZ-PP, with core potentials. The valence is correlated, with any shells just under it, and the rest is frozen. It isn't extrapolated to a complete basis.", "thermal_terms": "An ideal gas at 1 bar, of rigid rotors with PBE0-D3(BJ)'s unscaled harmonic vibrations. The entropy of modes under about 100 cm⁻¹ is damped by Grimme's formula. Only one conformer counts, so entropies and free energies of floppy molecules are rough. All the methods share these terms, and the spin–orbit shift.", "charges_and_bond_orders": "Intrinsic charges and spin populations come from the DFT code's own form of intrinsic atomic orbitals, and bond orders are Wiberg–Mayer indices in similar orbitals.", "spin_orbit_coupling": "Only degenerate radicals' first-order lowering is counted, from their PBE0 orbitals, or for a free atom from the DFT code's built-in PBE atom."}, "check_against_measurements": "This kind of step is unchecked, as the check had no such case. On 16 measured enthalpies of reductive elimination (of H2, CH4, SiH4 or a halogen, mostly from groups 13 and 14), ωB97M-V is off by a mean of 11 kJ/mol (3.7%), and passes the marks that were set beforehand.", "check_of_the_search": "Of 139 random reactions that were searched again, with 2.5 times the effort and other random starts, 0 of 263 species and 2 of 32 saddles came out over 4 kJ/mol lower. The largest fall in a barrier was 41 kJ/mol (13%). The reaction enthalpies moved by a mean of 0.1 kJ/mol (0.04%). That leaves out 1 whose repeat hadn't ended.", "products_less_reactants": {"enthalpy_at_298_K_kJ_per_mol": {"ωB97M-V": 151.3, "PBE0-D3(BJ)": 164.5, "r²SCAN-D4": 164.8, "ωB97M(2)": 158.3, "CCSD(T)": 156.6}, "agreement": "The 5 values agree on its sign. They span 13 kJ/mol, or 9% of ωB97M-V's.", "its_parts_kJ_per_mol": {"ωB97M-V electronic energy": 171.2, "spin–orbit shift": 0.0, "PBE0-D3(BJ) zero-point energy": -23.7, "heating to 298 K": 3.9}, "PBE0-D3(BJ)_entropy_at_298_K_J_per_mol_K": 161, "ωB97M-V_Gibbs_energy_at_1_bar_kJ_per_mol": {"298 K": 103, "500 K": 70, "700 K": 36}, "D3(BJ)_dispersion's_part_of_PBE0's_value_kJ_per_mol": 13.3}, "barrier": {"path": "One step, in the reactant's spin, in which a hydrogen moves from the ligand's β carbon to the centre, through a four-membered ring. No other mechanism was searched, and one may be faster.", "search": "It's the lowest found in 24 tries with the learned potential OrbMol-v2, refined in PBE0-D3(BJ). It was followed downhill to both sides in PBE0-D3(BJ) too.", "check_against_measurements": "This reaction counts as unchecked, as the check had too few cases like it. A check on 9 measured activation energies (of β-hydride elimination from alkyls of B, Al and Ga, and of the decay of SiH4, Si2H6 and GeH4) missed its marks, as only 5 gave a saddle in PBE0. With ωB97M-V added for such saddles, 9 of the same cases give one, and ωB97M-V is off by a mean of 10 kJ/mol (6.3%), and most on Si2H6, whose saddle lies under its products. Its changes between like molecules are 83% off, and too few are clear for a verdict.", "notes": ["In enthalpy the saddle lies below the separate products, so parting those takes more than this barrier."], "from_the_separate_reactants_to_the_saddle_without_tunnelling": {"enthalpy_at_298_K_kJ_per_mol": {"ωB97M-V": 131.8, "PBE0-D3(BJ)": 130.4, "r²SCAN-D4": 120.0, "ωB97M(2)": 134.9, "CCSD(T)": 133.2}, "agreement": "The 5 values agree on its sign. They span 15 kJ/mol, or 11% of ωB97M-V's.", "its_parts_kJ_per_mol": {"ωB97M-V electronic energy": 150.4, "spin–orbit shift": 0.0, "PBE0-D3(BJ) zero-point energy": -18.8, "heating to 298 K": 0.2}, "PBE0-D3(BJ)_entropy_at_298_K_J_per_mol_K": 13, "ωB97M-V_Gibbs_energy_at_1_bar_kJ_per_mol": {"298 K": 128, "500 K": 126, "700 K": 123}, "D3(BJ)_dispersion's_part_of_PBE0's_value_kJ_per_mol": 2.3}, "saddle_in_PBE0-D3(BJ)": {"imaginary_wavenumber_cm⁻¹": 175, "breaking": [{"bond": "C–H", "length_Å": 2.021, "order": 0.12}, {"bond": "Ga–N", "length_Å": 2.255, "order": 0.42}], "forming": [{"bond": "Ga–H", "length_Å": 1.727, "order": 0.73}], "moving_hydrogen's_intrinsic_charge_e": -0.19, "centre's_intrinsic_charge_e": 0.19, "atoms_Å": "Ga 0.000 0.000 0.000; C 2.636 1.177 -1.273; C 1.385 0.806 -1.992; N 0.978 -0.430 -1.985; C -0.150 -0.723 -2.864; C -0.455 -2.204 -2.883; H 2.749 0.587 -0.358; H 3.498 0.940 -1.905; H 2.660 2.237 -1.029; H 0.169 1.613 -0.594; H 0.970 1.536 -2.692; H -1.044 -0.154 -2.553; H 0.081 -0.371 -3.876; H -1.304 -2.418 -3.534; H -0.692 -2.563 -1.880; H 0.408 -2.765 -3.243"}}, "rates": {"method": "Transition-state theory for this one path, with no tunnelling or recrossing. It's capped where the step or its reverse would outrun the collisions of hard spheres 5 Å across. It's the forward rate alone, in the high-pressure limit, so a small molecule at a reactor's pressure can be far slower, and a surface far faster. The rates aren't checked against measurements, and an error of 10 kJ/mol changes one 8-fold at 300 °C. The methods share their entropies, whose error can be tenfold too, and isn't in the spread.", "200 °C": {"log10_of_the_rate_per_s": {"ωB97M-V": -0.9, "PBE0-D3(BJ)": -0.7, "r²SCAN-D4": 0.1, "ωB97M(2)": -1.2, "CCSD(T)": -1.1}, "spread_across_methods_in_powers_of_ten": 1.4, "in_ωB97M-V": {"set_by": "the saddle", "ΔH_kJ_per_mol": 132, "log10_of_the_prefactor_of_exp(−ΔH/RT)_per_s": 13.7}}, "300 °C": {"log10_of_the_rate_per_s": {"ωB97M-V": 1.7, "PBE0-D3(BJ)": 1.9, "r²SCAN-D4": 2.8, "ωB97M(2)": 1.4, "CCSD(T)": 1.6}, "spread_across_methods_in_powers_of_ten": 1.4, "in_ωB97M-V": {"set_by": "the saddle", "ΔH_kJ_per_mol": 133, "log10_of_the_prefactor_of_exp(−ΔH/RT)_per_s": 13.8}}, "400 °C": {"log10_of_the_rate_per_s": {"ωB97M-V": 3.6, "PBE0-D3(BJ)": 3.7, "r²SCAN-D4": 4.5, "ωB97M(2)": 3.3, "CCSD(T)": 3.5}, "spread_across_methods_in_powers_of_ten": 1.2, "in_ωB97M-V": {"set_by": "the saddle", "ΔH_kJ_per_mol": 133, "log10_of_the_prefactor_of_exp(−ΔH/RT)_per_s": 13.9}}}, "species": [{"species": "Ga(NEt2)", "name": "(diethylamido)gallium", "formula": "C4H10GaN", "spin": "singlet", "spins_tried": ["singlet", "triplet"], "starts_relaxed": {"by the learned potential": 38, "by DFT, until clearly higher": 4}, "in_PBE0-D3(BJ)": {"bonds_to_the_centre": [{"ligand": "NEt2", "count": 1, "distances_Å": {"Ga–N": 1.894}, "bond_order": 1.05, "relaxed_force_constant_N_per_m": 251, "ligand's_intrinsic_charge_e": -0.28}], "centre's_charge_e": {"intrinsic": 0.28, "Bader": 0.57}, "dipole_moment_D": 1.01, "highest_filled_level_eV": -5.95, "orbital_gap_eV": 5.0, "zero_point_energy_kJ_per_mol": 361.1, "entropy_at_298_K_J_per_mol_K": 369, "strongest_harmonic_infrared_bands_[cm⁻¹,km/mol]": [[1207, 52], [1225, 99], [2953, 233], [2960, 85], [3125, 65]], "atoms_Å": "Ga 0.000 0.000 0.000; C 0.644 3.001 -0.232; C -0.504 2.662 -1.161; N -0.862 1.269 -1.110; C -1.950 0.946 -1.995; C -2.329 -0.520 -1.940; H 0.390 2.782 0.809; H 1.545 2.437 -0.492; H 0.894 4.061 -0.292; H -1.373 3.289 -0.901; H -0.230 2.948 -2.189; H -2.836 1.555 -1.749; H -1.690 1.211 -3.033; H -3.156 -0.734 -2.619; H -2.646 -0.811 -0.934; H -1.490 -1.158 -2.234"}}, {"species": "GaH", "name": "gallium monohydride", "formula": "HGa", "spin": "singlet", "spins_tried": ["singlet", "triplet"], "starts_relaxed": {"by the learned potential": 14, "by DFT, until clearly higher": 2}, "in_PBE0-D3(BJ)": {"bonds_to_the_centre": [{"ligand": "H", "count": 1, "distances_Å": {"Ga–H": 1.674}, "bond_order": 0.96, "relaxed_force_constant_N_per_m": 145, "ligand's_intrinsic_charge_e": -0.2}], "centre's_charge_e": {"intrinsic": 0.2, "Bader": 0.51}, "dipole_moment_D": 0.47, "highest_filled_level_eV": -5.97, "orbital_gap_eV": 4.27, "zero_point_energy_kJ_per_mol": 9.4, "entropy_at_298_K_J_per_mol_K": 200, "strongest_harmonic_infrared_bands_[cm⁻¹,km/mol]": [[1572, 852]], "atoms_Å": "Ga 0.000 0.000 0.000; H -1.279 0.527 0.943"}}, {"species": "EtN=CHMe", "name": "N-ethylethanimine", "formula": "C4H9N", "smiles": "CC=NCC", "spin": "singlet"}], "run_times": ["search over shapes, conformers and spins, with the learned potential OrbMol-v2, 3 runs (2 to 16 atoms): 13 to 47 s each on 4 vCPUs (AMD EPYC).", "PBE0-D3(BJ) relaxations and vibrations, in the DFT code (16 atoms): 193 s on 8 vCPUs (AMD EPYC).", "single points in four functionals, with PBE0's charges and bond orders, in the DFT code, 2 runs (16 atoms): 69 to 82 s each on 8 vCPUs (AMD EPYC).", "PBE0-D3(BJ) relaxations and vibrations, in the DFT code, 2 runs (2 to 14 atoms): 22 to 23 s each on 4 vCPUs (AMD EPYC).", "single points in four functionals, with PBE0's charges and bond orders, in the DFT code, 2 runs (2 to 14 atoms): 22 to 47 s each on 4 vCPUs (AMD EPYC).", "CCSD(T) in a triple-zeta basis, and MP2 in a quadruple-zeta one, in the DFT code, 3 runs (14 to 16 atoms): 19 to 104 s each on 16 vCPUs (AMD EPYC).", "CCSD(T) in a triple-zeta basis, and MP2 in a quadruple-zeta one, in the DFT code (2 atoms): 5 s on 4 vCPUs (AMD EPYC).", "search for the saddle point, with the learned potential OrbMol-v2 (16 atoms): 216 s on 4 vCPUs (AMD EPYC).", "PBE0-D3(BJ) saddle search and vibrations, in the DFT code (16 atoms): 205 s on 8 vCPUs (AMD EPYC)."]}